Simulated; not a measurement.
{"formula": "SrCa2V2O8", "space_group": "R-3m", "property": "effective masses", "method": {"name": "r²SCAN without spin–orbit coupling or phonons, as the bare bands' conductivity masses, averaged over each edge's carriers at 300 K", "program": "The DFT code and BoltzTraP2 26.3.1", "known_error": "In our tests against HSE06 with spin–orbit coupling, r²SCAN's mean masses were 8% off for the electrons of 12 semiconductors and 13% off for the holes of nine, which were mostly too light."}, "notes": ["A carrier's mass is the harmonic mean over directions.", "The distance to the next band is the least at one k-point, among the states within 0.1 eV of the edge.", "Coordinates of k are in the reciprocal axes of the conventional cell.", "The remaining notes are on the crystal's structure and ground state.", "In our tests on thirteen oxides of pentavalent V, the gap in r²SCAN was from 13% narrower than the measured one to 30% wider, and more often wider."], "structure": {"cell": {"a": 5.526, "c": 19.248}, "sites": [["Sr", "3a", 0, 0, 0], ["Ca", "6c", 0, 0, 0.1989], ["V", "6c", 0, 0, 0.4066], ["O", "6c", 0, 0, 0.3181], ["O", "18h", 0.1658, 0.8342, 0.1039]], "relaxed_in": "r²SCAN", "starting_structure": "a calculated one from the Open Quantum Materials Database"}, "values": {"electron_mass_mₑ": 2.8, "electron_density_of_states_mass_mₑ": 5.3, "effective_density_of_conduction_states_at_300_K_per_cm3": 3.1e+20, "conduction_bottom_at": "zone-boundary point k = (0.5, 0, 0.5)", "distance_to_the_next_conduction_band_eV": 0.24, "hole_mass_mₑ": 2.7, "hole_masses_by_direction_mₑ": {"in the ab plane": 1.9, "along c": 12}, "hole_density_of_states_mass_mₑ": 4.6, "effective_density_of_valence_states_at_300_K_per_cm3": 2.5e+20, "valence_top_at": "Γ", "distance_to_the_next_valence_band_eV": 0.04}, "ground_state": {"method": "r²SCAN", "program": "dft", "energy_above_hull_meV_per_atom": 1, "magnetic_order": "none"}, "run_times": {"this_property": ["r²SCAN single point with band energies (13 atoms, 4×4×4 k-mesh, bands at 40 k-points): 11 s on 4 vCPUs (AMD EPYC).", "r²SCAN single point with band energies, 4 runs (13 atoms, 4×4×4 k-mesh): from 6 s to 10 s (both of those: bands at 320 k-points) on 16 vCPUs (AMD EPYC), summing to 31 s.", "BoltzTraP2, band interpolation and Boltzmann transport (13 atoms, 10 bands, 438 irreducible k-points): 11 s on 4 vCPUs (AMD EPYC).", "Together these used 9.7 vCPU-minutes."]}}